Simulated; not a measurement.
{"formula": "Ba2ZrWO6", "space_group": "I4/mmm", "property": "phonon spectrum", "method": {"name": "harmonic phonons by finite displacements in r²SCAN+U", "program": "Our DFT code for the forces and phonopy 4.13 for the dynamical matrices, with our own scripts for the force constants, their interpolation and the sums", "known_error": "In our tests of r²SCAN, 11 of 136 crystals with a measured structure had an imaginary mode, and in 7 crystals whose lowest mode was at 20i to 73i cm⁻¹, VASP's lay within 9 cm⁻¹ of it. Those tests had phonopy's usual interpolation, and not this one, which hasn't been tested against measurement. It's least sure for the softest sound waves, which it can make too stiff or too soft, above all in layers, chains or molecules."}, "notes": ["The force constants are from frozen waves at 6 distinct wavevectors, on a superlattice that is at least 11 Å across.", "Its magnetic state has less symmetry than its space group, as has any distortion that comes with it, which can split modes, and where it makes two kinds of one named point, the softer is listed.", "The LO–TO splitting is from Born charges and ε∞ found by perturbation theory in our DFT code with PBEsol+U, on the crystal as relaxed in PBEsol+U, with a U of 6.2 eV on W, so the longitudinal modes and the highest frequency are less sure than the rest.", "The zone's boundary is listed only where a wave doubles the cell.", "A negative frequency is an imaginary one.", "Wavevectors q are in the reciprocal axes of the conventional cell.", "The values leave out spin–orbit coupling.", "The remaining notes are on the crystal's structure and ground state.", "The gap in r²SCAN+U may be too narrow, but a U on Mo or W can also open a gap in a crystal that is really a metal.", "The magnetic orders were compared without spin–orbit coupling, which is strong on W, and can change which is lowest.", "r²SCAN+U can choose the wrong magnetic order, or give one to a crystal that really has none."], "caution": "Some of these results are doubtful; see the notes after them.", "structure": {"cell": {"a": 5.829, "c": 8.402}, "sites": [["Ba", "4d", 0, 0.5, 0.25], ["Zr", "2a", 0, 0, 0], ["W", "2b", 0, 0, 0.5], ["O", "4e", 0, 0, 0.249], ["O", "8h", 0.2551, 0.2551, 0]], "relaxed_in": "r²SCAN+U (U = 3 eV on W)", "starting_structure": "a calculated one from the Alexandria database"}, "values": {"has_imaginary_modes": true, "most_imaginary_frequency_cm-1": -57, "most_imaginary_at": "q = (1/2, 0, 1/2)", "highest_frequency_cm-1": 797, "optical_frequencies_at_gamma_cm-1": [89, 104, 104, 111, 112, 113, 115, 115, 125, 210, 210, 260, 271, 271, 287, 287, 289, 316, 319, 319, 395, 500, 527, 527, 579, 612, 793], "frequencies_at_zone_boundary_cm-1": {"q = (1/2, 0, 1/2)": [-57, 76, 90, 91, 93, 102, 147, 147, 159, 168, 176, 180, 195, 200, 204, 257, 270, 274, 279, 312, 335, 353, 398, 406, 545, 549, 569, 584, 746, 752], "q = (0, 0, 1)": [53, 53, 93, 96, 96, 112, 114, 114, 143, 153, 175, 175, 205, 214, 214, 236, 236, 293, 293, 310, 340, 340, 429, 430, 486, 523, 523, 582, 689, 793], "q = (1/2, 1/2, 0)": [57, 85, 87, 93, 96, 105, 122, 132, 137, 141, 180, 215, 218, 225, 272, 278, 293, 302, 314, 323, 327, 335, 348, 423, 493, 508, 509, 611, 746, 753]}, "dispersion_cm-1": {"(ζ, 0, 0)": {"ζ = 0": [0, 0, 0, 89, 104, 104, 111, 113, 113, 115, 125, 129, 210, 249, 260, 271, 272, 287, 289, 316, 319, 319, 391, 395, 500, 527, 579, 612, 694, 793], "ζ = 1/6*": [-11, 30, 60, 104, 104, 109, 111, 121, 123, 123, 126, 129, 213, 258, 260, 261, 266, 267, 288, 303, 330, 338, 387, 399, 502, 530, 577, 611, 703, 788], "ζ = 1/2*": [48, 70, 71, 85, 101, 114, 122, 149, 163, 167, 174, 175, 195, 208, 230, 239, 241, 292, 305, 315, 334, 350, 383, 417, 507, 544, 565, 596, 747, 754], "ζ = 1": [53, 53, 93, 96, 96, 112, 114, 114, 143, 153, 175, 175, 205, 214, 214, 236, 236, 293, 293, 310, 340, 340, 429, 430, 486, 523, 523, 582, 689, 793]}, "(ζ, ζ, 0)": {"ζ = 0": [0, 0, 0, 89, 104, 104, 111, 113, 113, 115, 125, 129, 210, 249, 260, 271, 272, 287, 289, 316, 319, 319, 391, 395, 500, 527, 579, 612, 694, 793], "ζ = 1/6*": [-15, 41, 80, 101, 103, 107, 114, 117, 123, 130, 144, 151, 232, 236, 244, 259, 269, 274, 290, 311, 317, 348, 388, 399, 503, 528, 571, 612, 713, 784], "ζ = 1/4*": [-8, 58, 96, 99, 103, 108, 113, 122, 124, 159, 163, 181, 210, 221, 250, 264, 272, 279, 294, 311, 318, 354, 379, 407, 503, 526, 557, 612, 728, 775], "ζ = 1/2": [57, 85, 87, 93, 96, 105, 122, 132, 137, 141, 180, 215, 218, 225, 272, 278, 293, 302, 314, 323, 327, 335, 348, 423, 493, 508, 509, 611, 746, 753]}, "(0, 0, ζ)": {"ζ = 0": [0, 0, 0, 89, 104, 104, 111, 113, 113, 115, 115, 145, 210, 210, 261, 271, 271, 287, 287, 289, 319, 319, 392, 395, 527, 527, 579, 612, 658, 793], "ζ = 5/12*": [-19, -19, 93, 100, 104, 104, 104, 111, 111, 157, 162, 162, 218, 218, 229, 229, 232, 280, 280, 292, 343, 343, 405, 408, 530, 530, 574, 582, 675, 797], "ζ = 1/2*": [-17, -17, 102, 103, 103, 103, 107, 111, 111, 161, 176, 176, 213, 214, 222, 224, 224, 281, 281, 294, 345, 345, 409, 413, 530, 530, 558, 583, 680, 797], "ζ = 1": [53, 53, 93, 96, 96, 112, 114, 114, 143, 153, 175, 175, 205, 214, 214, 236, 236, 293, 293, 310, 340, 340, 429, 430, 486, 523, 523, 582, 689, 793]}}, "density_of_states": {"bin_width_cm-1": 40, "percent_of_modes": [1, 5, 15, 10, 9, 9, 9, 8, 7, 3, 4, 0, 2, 6, 4, 1, 0, 1, 3, 2], "percent_imaginary": 0.5}, "mean_frequency_cm-1": null, "zero_point_energy_meV_per_atom": null, "vibrational_entropy_J_per_K_mol_atoms": null, "isochoric_heat_capacity_J_per_K_mol_atoms": null}, "ground_state": {"method": "r²SCAN+U", "program": "our DFT code", "energy_above_hull_meV_per_atom": 32, "magnetic_order": "antiferromagnetic"}, "notes_on_the_results": {"notes": ["For the interpolation, each force constant, apart from the dipoles' part, which is summed by Ewald's method, is shared among its pair's periodic images, with weights that fall as the seventh power of their distance, and the shares are then adjusted to meet Born and Huang's conditions of rotational invariance and zero stress. That leaves the modes at the superlattice's own wavevectors as they were calculated.", "There are imaginary modes at 3 of the 6 wavevectors that were calculated. The lowest calculated mode is 57i cm⁻¹ at q = (1/2, 0, 1/2). It has 67% of its kinetic energy on Ba and 25% on O, and moves the atoms mostly perpendicular to c. O moves furthest. So the crystal would distort at 0 K, unless zero-point motion prevents it. Heat can make such a structure stable, which harmonic phonons can't show.", "The optical frequencies at Γ are without the shift of the longitudinal modes, which takes none above the highest.", "The sums over the modes don't count as values, since they need every mode to be real. With every imaginary mode, which is 0.5% of all, taken as a real one of the same size, the sums over the zone give a mean frequency of 288 cm⁻¹, a zero-point energy of 53.6 meV per atom, and at 298 K an entropy of 25.4 and a heat capacity of 20.6 J/(K·mol of atoms). The lowest gap in the spectrum runs from 430 to 486 cm⁻¹.", "The forces are those of its calculated antiferromagnetic order at 0 K.", "The dispersion's lines are in the reciprocal axes of the conventional cell, and run from Γ up to the wave that doubles the primitive cell. A point with * is interpolated, which is least sure for the lowest branches, and can make a real mode imaginary, or an imaginary one real. At ζ = 0 the longitudinal modes have their shift for that direction. The moments make some equivalent directions unlike. Each line is only one of those, and its indices don't say which.", "The remaining notes are on the crystal's structure and ground state.", "The lowest calculated mixture of competing phases rests on the fitted energy of W, with which that metal's compounds are usually off by 0.1 eV for each of its atoms, and seldom by over 0.3. Alloys and other metal-rich compounds of W are left out in r²SCAN+U, and one of them might lower the mixture."]}, "run_times": {"this_property": ["Our DFT code, r²SCAN+U single point, 85 runs (spin-polarised): from 26 s (20 atoms, 192 k-points) to 4.1 min (40 atoms, 96 k-points) on 16 vCPUs (AMD EPYC), summing to 2.5 h.", "Our DFT code, PBEsol+U single point, 4 runs (20 atoms, spin-polarised): from 6 s (24 k-points, light settings) to 13 s (36 k-points) on 4 vCPUs (AMD EPYC), summing to 37 s.", "Our DFT code, PBEsol+U search for the lowest filling of the orbitals, 2 runs (20 atoms, 8 k-points, spin-polarised, light settings): 4 to 35 s each on 4 vCPUs (AMD EPYC).", "Our DFT code, PBEsol+U relaxation, 2 runs (20 atoms, spin-polarised): 17 s (36 k-points, 9 steps) and 19 s (150 k-points, 2 steps) on 16 vCPUs (AMD EPYC).", "Our DFT code, PBEsol+U single point with band energies, 2 runs (20 atoms, 150 k-points, spin-polarised): 22 s (bands at 97 k-points) and 22 s (bands at 39 k-points) on 16 vCPUs (AMD EPYC).", "Our DFT code, PBEsol+U DFPT permittivity and Born charges with their ground state (20 atoms, 90 k-points, further k-points of its own for the field's response, spin-polarised): 2.0 min on 16 vCPUs (AMD EPYC).", "phonopy, phonon spectrum and thermal properties from given force constants (10 atoms): 4 s on 4 vCPUs (AMD EPYC).", "phonopy, phonon spectrum and thermal properties from given force constants (10 atoms): 35 s on 1 vCPU (Intel Xeon).", "phonopy, phonon density of states from given force constants (10 atoms): 15 s on 1 vCPU (Intel Xeon).", "phonopy, phonon dispersion from given force constants (10 atoms): 1 s on 1 vCPU (Intel Xeon).", "Together these used 41 vCPU-hours."]}}